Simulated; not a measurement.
{"material": "amorphous In₄₃Ga₃₉Sn₁₈ oxide", "family": "amorphous oxide semiconductors", "design": {"base": "In", "second": "Sn", "second_percent": 18, "third": "Ga", "third_percent": 39, "fourth": null, "fourth_percent": 0}, "nominal_atomic_percent": {"Ga": 15.06, "In": 16.6, "O": 61.39, "Sn": 6.95}, "method": "The learned potential PET-MAD-S 1.6 cooled 6 melts of about 101 atoms (starting temperature 3100 to 3600 K) at 69 to 78 K/ps, with its pressure corrected to DFT's, to 45% of their starting temperature, and then to 300 K in a few ps. r²SCAN+rVV10 then relaxed each glass's atoms and volume at 0 K. Springs kept the hot anions from pairing. So fast a quench leaves more disorder than a real glass has, and the composition may really crystallise or unmix. VASP then calculated the cells in r²SCAN+rVV10 at one k-point, without spin. A cell counts as relaxed if no force is over 0.15 eV/Å. A learned potential proposes how the ions follow a strain or a field, and directions in which it slides are pinned. That can leave one cell's modulus a fifth too high. The moduli are Voigt's averages, an upper bound. Neighbours are counted within 1.32 times the cation's usual distance to its three nearest anions, and their means are over the cations. The mean bond length averages each kind of bond's median. The formation energy is from the elements' crystals and molecules, whose runs had their own cutoff and k-meshes, with no correction. The electrons' responses are plain r²SCAN's. ε∞ is from our DFT code, by perturbation theory on a 3×3×3 mesh, with the cells as VASP had relaxed them. The ions' part of κ is VASP's, with Born charges from a finite field at one k-point. The spectrum is VASP's, of independent electrons on a 3×3×3 mesh, with the empty bands raised by HSE06's shift. Tauc's line is fitted where α is 30,000 to 200,000 per cm, and no gap is given where it ends well below the cells' lowest transitions. The index is at 633 nm, from our DFT code's ε∞, with that spectrum's dispersion.", "check_against_measurements": {"summary": "Against measurements on dense films and bulk glasses of oxides and oxynitrides, this method's mean error, and its root-mean-square error in a change, were: density 1% low and 5% (45 cases); Young's modulus 18% low and 21% (29 cases); index 1% high and 3% (34 cases); dielectric constant κ 3% low and 37% (76 cases); Tauc gap 13% low and 23% (31 cases, and 1 with no value). Over amorphous materials of all sorts, they were 1% high and 2% for 50 bond lengths, and 1% high and 13% for 53 coordination numbers. No formation energy or thermal conductivity was compared. Those cases had ε∞ from VASP's finite field at one k-point, so the index and κ with our DFT code's ε∞ haven't been compared with measurements.", "properties": {"density": {"bar": "met", "least_change_taken_as_resolved": "12%"}, "Young's modulus": {"bar": "missed, with an error in a change of 21% (23% among films), against a bar of 11% and 64% for predicting no change", "least_change_taken_as_resolved": "26%"}, "refractive index": {"bar": "missed, with an error in a change of 4.1% among films, against a bar of 3.5% and 19% for predicting no change", "least_change_taken_as_resolved": "7%"}, "dielectric constant κ": {"bar": "missed, with an error in a change of 37% (45% among films), against a bar of 15% and 90% for predicting no change", "least_change_taken_as_resolved": "57%"}, "mean bond length": {"bar": "missed, with an error in a change of 2.7% among films, against a bar of 2% and 22% for predicting no change", "least_change_taken_as_resolved": "4%"}, "mean coordination number": {"bar": "missed, with an error in a change of 13% (15% among films), against a bar of 10% and 69% for predicting no change", "least_change_taken_as_resolved": "17%"}}}, "density_g_per_cm3": {"mean": 6.256, "standard_error": 0.051, "cells": 6}, "youngs_modulus_gpa": {"mean": 116.582, "standard_error": 3.56, "cells": 6}, "refractive_index": {"mean": 2.08, "standard_error": 0.009, "cells": 4}, "static_dielectric_constant": {"mean": 14.284, "standard_error": 0.464, "cells": 4}, "mean_coordination": {"mean": 5.252, "standard_error": 0.035, "cells": 6}, "mean_bond_length_angstrom": {"mean": 2.049, "standard_error": 0.003, "cells": 6}, "formation_energy_ev_per_atom": {"mean": -1.863, "standard_error": 0.005, "cells": 6}, "reuss_lower_bound_on_youngs_modulus_gpa": 108.338, "neighbours": {"Ga": {"O": {"number": 4.462, "median_distance_angstrom": 1.885}}, "In": {"O": {"number": 5.713, "median_distance_angstrom": 2.16}}, "O": {"Ga": {"number": 1.091, "median_distance_angstrom": 1.885}, "In": {"number": 1.551, "median_distance_angstrom": 2.16}, "Sn": {"number": 0.661, "median_distance_angstrom": 2.062}}, "Sn": {"O": {"number": 5.857, "median_distance_angstrom": 2.062}}}, "notes_on_the_results": {"remarks": ["HSE06's highest filled and lowest empty levels at Γ, which may be a defect's, lie 2.52, 2.51, 2.35, 2.60 eV apart in the cells. It puts the six levels on each side of the gap 1.12 eV further apart, on average, than r²SCAN does.", "No Tauc gap is given, since the fitted line ends below the cells' lowest transitions.", "The cells' own indices are 2.081, 2.096, 2.056, 2.087, and those cells' mean density is 6.274 g/cm³."]}, "run_times": ["r²SCAN response to a field in our DFT code, 4 runs (101 atoms): 27 to 29 s each on one H100."]}